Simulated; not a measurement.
{"material": "amorphous SiO₂/largely crystalline HfO₂ with an oxide layer of 50% Hg and 50% Ta", "family": "dipole layers between amorphous silica and largely crystalline hafnia", "design": {"dopant": "Hg", "codopant": "Ta", "share": 50}, "added_cations_1e14_per_cm2": {"Hg": 3.63, "Ta": 3.63}, "method": "Learned potentials made this structure. NEP89 quenched the two films, and PET-MAD relaxed them, and then, with every mass set to 25 u, melted the middle of the stack at 5000 K, held it at 3200 K for 4.5 ps, cooled it to 1400 K in 9 ps and then to 100 K, and relaxed it. r²SCAN at 500 eV (PAW, Γ point, dipole correction) then relaxed it for up to 12 steps, towards 0.12 eV/Å. Atoms tagged 0 stayed where the potentials put them, and those tagged 2 moved as one body. The undoped stacks' and crystalline oxides' values were calculated beforehand in the DFT code, with the same PAW files. A threshold shift is the vacuum step of a blank, which is the same stack with a layer of HfO₂, less this stack's.", "check_against_measurements": "This method missed its check: for six elements, differences between mean shifts were 0.32 V off, where 0.25 was allowed and predicting no change gives 0.44. That supports a large change's direction, and not its size. The other quantities are unchecked. No measured shift was compared for Hg.", "limits": "There is no silicon channel, gate metal or fixed charge, and the layer was put at the interface by hand. The potentials have no explicit long-range electrostatics. PET-MAD's energies favour large dipoles more than r²SCAN's do, so it probably exaggerates differences between layers. The slab's free faces can set its gap. The melt's height is fixed by an assumed volume for each oxide, which the added thickness mostly repeats.", "note": "This is one small glass. Its step scatters from glass to glass by 0.6 to 1.2 V, depending on the layer, so only the mean of many is a prediction. A state's shares are as the DFT code divides it among the atoms, and another division would give other shares.", "zero_of_the_shifts": "The blank only adds HfO₂ to HfO₂, which should shift nothing, yet its vacuum step lies 0.26 ± 0.05 V from that of the stack with no layer, for an unknown cause. So the zero of these shifts is unsure by about that much, and those from the blank were mostly more negative than the measured ones.", "left_out_of_the_mean_because": "the gap was under 0.2 eV", "r2SCAN": {"vacuum_step_hafnia_less_silica_eV": -0.905, "slab_gap_eV": 0.042, "highest_filled_state_shares": {"O": 0.45, "Si": 0.01, "Hf": 0.0, "Hg": 0.51, "Ta": 0.01}, "lowest_empty_state_shares": {"O": 0.91, "Si": 0.0, "Hf": 0.02, "Hg": 0.06, "Ta": 0.01}, "threshold_shift_V": -0.936, "largest_force_left_eV_per_angstrom": 0.316, "dopants": {"Hg": {"effective_coordination_number": 3.4, "oxygen_bond_angstrom": 2.322, "share_of_its_oxygens_on_Si": 0.57, "share_of_its_oxygens_on_Hf": 0.14}, "Ta": {"effective_coordination_number": 4.65, "oxygen_bond_angstrom": 1.912, "share_of_its_oxygens_on_Si": 0.21, "share_of_its_oxygens_on_Hf": 0.53}}, "Si_O_Si_bridges": 43, "oxygens_on_one_Si": 10, "O_O_bonds": 0}, "structure_from_the_learned_potentials": {"cell_angstrom": [10.5, 10.5, 30.0], "elements": "O Si O Si O O Si Si O Si O Si O O O O Si O O O O Si Si O O O Si O O O O O Si O O O O Si O O O O Si O O Si Si Si O O O Si O O Si O O O O O O Si Si O O O O O Si Si Si Si O Hf O O Hf O O O Hf Hf O O O Hf O Hf O Hf O O Hf O O O O Hf O O O O O Hf Hf O O Hf Hf O O Hf Hf O Hf O O Hf O O O O O O O O Hf O Hf O Hf O O O O O O Hf O O O Hf Hf Hf O O O Hg O O Hg Ta Hg O Hg O O Ta O O O O O Ta Ta O", "tags": "0011100001111100010101111001100101010111011010111111001101100000000000111122222221121211112122221211111121212222222221211112222111221212111121111111111111111111111111", "positions_angstrom": [[10.264, 2.8, 5.609], [2.263, 7.018, 7.154], [5.646, 4.304, 15.154], [8.684, 0.329, 14.16], [4.227, 7.634, 10.893], [3.798, 2.827, 8.399], [10.419, 5.594, 7.649], [8.931, 3.667, 6.118], [3.517, 6.931, 6.151], [5.028, 7.737, 12.312], [4.197, 0.885, 10.107], [3.547, 2.395, 9.965], [8.222, 0.903, 15.593], [6.584, 10.166, 10.835], [2.628, 7.058, 8.734], [5.298, 7.05, 7.974], [6.586, 6.3, 8.567], [0.38, 2.994, 12.323], [7.691, 7.498, 8.632], [8.57, 6.274, 10.733], [1.378, 5.684, 6.97], [0.51, 2.066, 10.995], [6.299, 10.469, 12.407], [9.608, 2.421, 10.171], [0.472, 0.428, 11.068], [4.754, 1.205, 6.457], [3.985, 2.627, 6.794], [6.501, 2.084, 9.954], [6.516, 6.045, 18.924], [5.816, 10.239, 8.428], [1.142, 0.468, 6.239], [5.186, 9.321, 12.742], [9.658, 3.0, 8.679], [5.993, 1.605, 12.472], [2.437, 2.69, 6.246], [6.921, 4.154, 11.806], [10.167, 6.987, 8.426], [7.079, 5.718, 11.258], [4.469, 3.297, 10.995], [7.486, 10.058, 13.401], [7.506, 3.908, 5.332], [1.851, 8.704, 10.702], [5.787, 0.598, 9.78], [3.308, 9.922, 7.549], [7.447, 1.043, 18.465], [5.055, 7.336, 6.387], [0.615, 9.59, 10.161], [9.048, 7.386, 9.559], [6.164, 5.641, 9.947], [8.977, 2.948, 19.812], [9.698, 8.719, 10.224], [4.314, 4.217, 16.173], [1.452, 8.335, 6.646], [1.031, 9.946, 8.646], [2.705, 7.335, 10.333], [1.986, 2.441, 10.372], [5.306, 8.948, 6.164], [2.015, 6.166, 11.209], [6.461, 6.889, 12.203], [5.923, 6.235, 5.522], [10.247, 4.506, 8.831], [1.723, 9.815, 7.224], [6.281, 4.722, 6.093], [6.855, 5.044, 7.582], [4.933, 3.802, 6.165], [8.547, 2.899, 7.501], [9.44, 5.187, 6.428], [0.447, 2.175, 8.094], [0.943, 2.064, 6.525], [4.836, 10.209, 7.122], [6.007, 2.84, 11.348], [9.989, 2.823, 13.687], [3.459, 5.63, 16.141], [1.577, 2.364, 16.557], [0.645, 6.286, 24.605], [0.64, 8.728, 24.666], [9.394, 2.34, 24.244], [2.39, 6.335, 22.646], [4.14, 6.285, 24.603], [2.392, 1.088, 22.662], [2.391, 7.581, 24.235], [4.028, 3.74, 19.444], [0.635, 7.654, 20.954], [9.391, 9.06, 22.853], [1.808, 7.448, 18.699], [5.894, 2.34, 24.244], [4.162, 10.321, 21.017], [5.834, 1.072, 20.328], [7.818, 3.857, 17.041], [2.362, 6.459, 20.51], [5.888, 6.339, 22.645], [10.206, 2.147, 17.597], [0.644, 4.922, 23.128], [2.392, 3.806, 22.847], [7.642, 8.728, 24.668], [0.642, 3.484, 24.663], [0.898, 4.335, 17.12], [9.391, 7.584, 24.237], [2.342, 2.497, 18.658], [6.006, 8.89, 19.507], [7.815, 7.747, 21.065], [2.315, 10.029, 19.102], [0.743, 2.322, 20.63], [9.334, 6.543, 20.571], [4.142, 10.174, 23.144], [0.601, 5.071, 20.927], [9.394, 6.336, 22.649], [1.827, 6.074, 17.204], [7.643, 10.176, 23.147], [5.893, 3.81, 22.849], [7.643, 1.042, 24.621], [2.392, 2.338, 24.244], [0.642, 10.174, 23.145], [9.396, 3.806, 22.845], [7.645, 4.922, 23.126], [0.645, 1.041, 24.621], [4.14, 8.726, 24.664], [9.425, 1.193, 20.616], [4.143, 1.04, 24.62], [3.972, 2.291, 20.786], [4.079, 5.148, 20.946], [9.64, 9.544, 16.778], [0.788, 7.475, 16.208], [5.893, 9.064, 22.857], [7.645, 3.485, 24.659], [5.892, 1.092, 22.662], [5.891, 7.582, 24.235], [3.95, 7.705, 20.267], [0.584, 8.975, 19.457], [4.751, 0.59, 18.683], [4.142, 4.922, 23.128], [2.391, 9.06, 22.853], [7.736, 5.126, 21.025], [9.393, 1.087, 22.663], [9.03, 1.595, 13.229], [7.64, 6.287, 24.599], [0.649, 10.345, 21.077], [0.366, 3.769, 19.22], [2.396, 5.047, 19.018], [7.622, 0.336, 21.059], [4.141, 3.483, 24.66], [7.498, 4.287, 19.151], [2.394, 1.115, 20.426], [6.07, 7.106, 20.53], [4.228, 7.054, 13.533], [2.007, 8.79, 14.271], [0.482, 2.55, 14.889], [4.267, 7.949, 15.36], [8.874, 3.982, 14.162], [6.074, 3.05, 19.818], [1.77, 7.234, 12.974], [8.902, 0.77, 17.435], [8.541, 7.276, 17.268], [9.961, 9.834, 14.194], [9.503, 6.93, 13.415], [7.75, 6.342, 15.608], [4.203, 8.6, 17.234], [4.245, 9.294, 18.96], [9.419, 5.246, 18.906], [4.9, 4.032, 17.656], [3.301, 3.028, 15.795], [1.586, 0.289, 16.283], [9.462, 7.86, 18.957], [7.512, 4.527, 15.415], [0.71, 9.318, 15.572], [9.804, 0.028, 19.043]]}, "structure_after_r2SCAN": {"cell_angstrom": [10.5, 10.5, 30.0], "elements": "O Si O Si O O Si Si O Si O Si O O O O Si O O O O Si Si O O O Si O O O O O Si O O O O Si O O O O Si O O Si Si Si O O O Si O O Si O O O O O O Si Si O O O O O Si Si Si Si O Hf O O Hf O O O Hf Hf O O O Hf O Hf O Hf O O Hf O O O O Hf O O O O O Hf Hf O O Hf Hf O O Hf Hf O Hf O O Hf O O O O O O O O Hf O Hf O Hf O O O O O O Hf O O O Hf Hf Hf O O O Hg O O Hg Ta Hg O Hg O O Ta O O O O O Ta Ta O", "tags": "0011100001111100010101111001100101010111011010111111001101100000000000111122222221121211112122221211111121212222222221211112222111221212111121111111111111111111111111", "positions_angstrom": [[10.264, 2.8, 5.609], [2.263, 7.018, 7.154], [5.64, 3.385, 15.29], [8.714, -0.313, 14.262], [4.153, 7.523, 10.966], [3.798, 2.827, 8.399], [10.419, 5.594, 7.649], [8.931, 3.667, 6.118], [3.517, 6.931, 6.151], [4.976, 7.67, 12.365], [4.184, 0.868, 10.106], [3.547, 2.385, 9.967], [8.48, 0.309, 15.742], [6.517, 10.096, 10.888], [2.628, 7.058, 8.734], [5.298, 7.05, 7.974], [6.586, 6.3, 8.567], [0.344, 2.699, 12.463], [7.691, 7.498, 8.632], [8.557, 6.268, 10.743], [1.378, 5.684, 6.97], [0.527, 1.993, 11.006], [6.216, 10.383, 12.464], [9.643, 2.429, 10.188], [0.508, 0.372, 11.039], [4.754, 1.205, 6.457], [3.985, 2.627, 6.794], [6.518, 2.021, 9.998], [6.251, 4.579, 19.19], [5.816, 10.239, 8.428], [1.142, 0.468, 6.239], [5.049, 9.266, 12.758], [9.658, 3.0, 8.679], [6.005, 1.548, 12.51], [2.437, 2.69, 6.246], [6.913, 4.128, 11.819], [10.167, 6.987, 8.426], [7.062, 5.707, 11.273], [4.482, 3.258, 11.013], [7.313, 9.889, 13.522], [7.506, 3.908, 5.332], [1.786, 8.597, 10.727], [5.772, 0.551, 9.81], [3.308, 9.922, 7.549], [7.715, 0.359, 18.631], [5.055, 7.336, 6.387], [0.609, 9.536, 10.144], [9.04, 7.374, 9.561], [6.17, 5.635, 9.948], [9.018, 2.002, 20.275], [9.673, 8.718, 10.208], [4.316, 3.239, 16.298], [1.452, 8.335, 6.646], [1.031, 9.946, 8.646], [2.662, 7.264, 10.331], [1.989, 2.448, 10.41], [5.306, 8.948, 6.164], [1.964, 6.006, 11.075], [6.43, 6.877, 12.21], [5.923, 6.235, 5.522], [10.247, 4.506, 8.831], [1.723, 9.815, 7.224], [6.281, 4.722, 6.093], [6.855, 5.044, 7.582], [4.933, 3.802, 6.165], [8.547, 2.899, 7.501], [9.44, 5.187, 6.428], [0.447, 2.175, 8.094], [0.943, 2.064, 6.525], [4.836, 10.209, 7.122], [6.012, 2.791, 11.377], [10.078, 2.191, 13.813], [3.543, 4.699, 16.369], [1.558, 1.528, 16.679], [0.686, 5.2, 24.851], [0.681, 7.642, 24.913], [9.435, 1.254, 24.49], [2.432, 5.25, 22.892], [4.181, 5.199, 24.85], [2.433, 0.002, 22.908], [2.432, 6.496, 24.482], [4.098, 2.713, 19.582], [0.689, 6.623, 21.219], [9.432, 7.974, 23.099], [1.793, 6.404, 18.984], [5.934, 1.254, 24.49], [4.269, 9.26, 21.232], [5.848, 0.104, 20.718], [7.827, 2.901, 17.176], [2.37, 5.412, 20.776], [5.929, 5.254, 22.892], [10.28, 1.38, 17.908], [0.685, 3.837, 23.374], [2.432, 2.72, 23.093], [7.683, 7.642, 24.914], [0.683, 2.399, 24.909], [1.018, 3.443, 17.322], [9.432, 6.498, 24.483], [2.412, 1.498, 18.851], [6.035, 7.353, 19.528], [7.68, 6.201, 21.181], [2.427, 9.002, 19.368], [0.786, 1.27, 20.824], [9.525, 5.423, 20.771], [4.183, 9.089, 23.39], [0.658, 4.029, 21.159], [9.435, 5.25, 22.896], [1.904, 5.182, 17.397], [7.684, 9.09, 23.393], [5.934, 2.725, 23.095], [7.684, -0.043, 24.867], [2.433, 1.252, 24.491], [0.683, 9.089, 23.391], [9.436, 2.72, 23.091], [7.686, 3.836, 23.372], [0.686, -0.045, 24.867], [4.181, 7.64, 24.911], [9.455, 0.135, 20.826], [4.184, -0.046, 24.866], [3.991, 1.271, 20.979], [4.198, 4.157, 21.159], [9.294, 8.54, 16.923], [0.75, 6.596, 16.479], [5.934, 7.978, 23.103], [7.686, 2.399, 24.905], [5.933, 0.006, 22.908], [5.932, 6.496, 24.482], [3.907, 6.697, 20.593], [0.658, 7.974, 19.706], [5.139, -0.605, 18.964], [4.182, 3.836, 23.374], [2.432, 7.975, 23.1], [7.817, 4.089, 21.219], [9.434, 0.001, 22.91], [9.383, 0.818, 13.331], [7.681, 5.202, 24.845], [0.661, 9.296, 21.308], [0.494, 2.746, 19.434], [2.476, 4.039, 19.251], [7.658, -0.766, 21.236], [4.182, 2.397, 24.907], [7.585, 3.061, 19.233], [2.416, 0.088, 20.677], [5.777, 5.704, 20.718], [4.228, 6.894, 13.574], [1.807, 8.053, 14.506], [0.577, 1.929, 15.019], [4.199, 7.313, 15.537], [8.842, 3.195, 14.318], [6.112, 2.003, 20.075], [1.757, 6.799, 12.938], [9.083, -0.09, 17.572], [8.411, 6.361, 17.649], [9.665, 8.867, 14.328], [9.607, 5.861, 13.539], [7.67, 5.463, 15.939], [4.03, 7.567, 17.495], [4.365, 8.221, 19.24], [9.473, 4.189, 19.117], [4.865, 2.822, 17.751], [3.278, 2.087, 15.854], [1.087, -0.556, 16.496], [9.443, 6.899, 19.322], [7.483, 3.673, 15.598], [0.411, 8.377, 15.748], [9.989, -0.91, 19.162]]}, "run_times": ["melt and quench of 2 cells with the learned potential PET-MAD, 64 runs (166 atoms): 2,967 to 5,848 s each on 4 vCPUs (AMD EPYC, Intel Xeon).", "r²SCAN relaxation, 120 runs (166 atoms): 178 to 1,209 s each on 16 vCPUs (AMD EPYC, Intel Xeon).", "HSE06 single point, 3 runs (166 atoms): 631 to 930 s each on 16 vCPUs (AMD EPYC, Intel Xeon)."]}